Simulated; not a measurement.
{"formula": "Sc6P3SeS2", "space_group": "C2/m", "property": "Bader charges", "method": {"name": "r²SCAN, with Bader's analysis of the density", "program": "our DFT code", "known_error": "In our tests on over 100 crystals, our DFT code's and VASP's mean charges of an element differed by 0.01 e in the median, and by about 0.3 e at most, in perchlorates, where our DFT code's match a calculation with all the electrons."}, "notes": ["A Bader charge is not an oxidation state: in a salt it's usually smaller, and in an alloy it also counts how the atoms share the space.", "Our own script averages the atoms' charges, and gives any maximum of the density on a bond between two like atoms of a non-metal or metalloid to those atoms.", "Electrons between the atoms, as in an electride, count as an atom's unless the density has a maximum there."], "values": {"mean_charges_e": {"Sc": 1.68, "P": -1.88, "Se": -1.41, "S": -1.5}, "mean_basin_volumes_Å3": {"Sc": 10.7, "P": 26.8, "Se": 28.1, "S": 26.0}}, "structure": {"cell": {"a": 16.409, "b": 3.743, "c": 7.543, "beta": 103.8}, "sites": [["Sc", "4i", 0.1646, 0, 0.089], ["Sc", "4i", 0.1726, 0, 0.5788], ["Sc", "4i", 0.4981, 0, 0.7649], ["P", "2a", 0, 0, 0], ["P", "4i", 0.3343, 0, 0.6676], ["Se", "2c", 0, 0, 0.5], ["S", "4i", 0.3327, 0, 0.1663]], "relaxed_in": "r²SCAN", "starting_structure": "a calculated one from the Alexandria database"}, "ground_state": {"method": "r²SCAN", "program": "our DFT code", "energy_above_hull_meV_per_atom": 9, "magnetic_order": "none"}, "run_times": {"this_property": ["Our DFT code, r²SCAN single point with Bader charges (12 atoms, 450 k-points): 16 s on 16 vCPUs (AMD EPYC)."]}}